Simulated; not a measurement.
{"formula": "BaMgSbF", "space_group": "P4/nmm", "property": "refractive index and optical absorption", "method": {"name": "r²SCAN+rVV10 by independent particles, moved to HSE06's gap, without excitons, local fields, phonons or spin–orbit coupling", "program": "dft", "known_error": "In our tests on 54 crystals with direct gaps over 1.2 eV, it missed the refractive index measured below the gap by 3% on average, while Abbe numbers were about a quarter too high, and absorption near the edge was often only half the measured."}, "notes": ["If p, d or f levels of Sb form a band edge, spin–orbit coupling mixes them, which can brighten a weak or forbidden transition, though not one that parity forbids.", "The onsets share the error of HSE06's gap. In our tests on 150 semiconductors to which it gave 1 to 4 eV, HSE06 missed the measured gap by 0.3 eV on average, and was up to about 1 eV too narrow in ionic ones.", "The remaining notes are on the crystal's structure and ground state.", "The gap in r²SCAN+rVV10 is typically 20 to 30% too narrow, by our tests.", "With spin–orbit coupling a gap in r²SCAN+rVV10 is usually too narrow, so it needn't be nearer the real one than the gap without."], "caution": "Some of these results are doubtful; see the notes after them.", "values": {"refractive_index_at_long_wavelengths": 2.62, "electronic_permittivity": 6.86, "refractive_index_at_589_nm": 2.94, "refractive_index_at_589_nm_by_polarisation": {"across c": 3.0, "along c": 2.82}, "birefringence_at_long_wavelengths": 0.102, "birefringence_at_589_nm": 0.177, "abbe_number": null, "onset_of_direct_absorption_at_1_per_μm_eV": 2.74, "onset_above_band_gap_eV": 0.99, "onset_of_direct_absorption_at_10_per_μm_eV": 3.17, "direct_absorption_at_589_nm_per_μm": 0.02, "efficiency_of_an_ideal_solar_cell_0.5_μm_thick_by_direct_absorption_percent": 7.0}, "structure": {"origin_choice": 2, "cell": {"a": 4.596, "c": 9.705}, "sites": [["Ba", "2c", 0.25, 0.25, 0.3616], ["Mg", "2a", 0.75, 0.25, 0], ["Sb", "2c", 0.25, 0.25, 0.8225], ["F", "2b", 0.75, 0.25, 0.5]], "relaxed_in": "r²SCAN+rVV10", "starting_structure": "a calculated one, made by putting other elements into a structure from the Materials Project or the Crystallography Open Database and relaxing it with the learned potential PET-OMat"}, "ground_state": {"method": "r²SCAN+rVV10", "program": "dft", "energy_above_hull_meV_per_atom": 0, "magnetic_order": "none"}, "notes_on_the_results": {"notes": ["Every transition is moved up by 0.21 eV, which makes the least direct gap 1.75 eV, as in HSE06. That is also its band gap.", "The transition across r²SCAN+rVV10's least direct gap, at Γ, is forbidden or nearly so: its Kane energy 2|p|²/m is under 0.01 eV. The first transition at that point whose mean Kane energy is 1 eV or more lies 1.22 eV higher.", "Direct absorption that is under 1 per μm, but can still matter in a thick piece, begins at the least direct gap of 1.75 eV.", "The polarisations' onsets lie close together: their spread, from where one reaches 1 per μm to where all do, is 0.04 eV.", "Up to 9 eV, the mean ε₂, smoothed, has peaks of 16 at 4.1 eV and 18 at 4.6 eV.", "Light of 589 nm lies above the direct gap, so the index there is the real part of a complex one, which we haven't tested and which can change fast with the wavelength. The mean index rises by 0.3201 from 656 to 486 nm, for an Abbe number of 6.1, which doesn't count, since the crystal absorbs at or near those wavelengths.", "Sunlight (AM1.5G) offers 21.1 mA/cm² above the band gap of 1.75 eV, of which a film 500 nm thick on a mirror, with no reflection at its front, absorbs 5.4. With only the radiative loss of a perfect absorber with that gap, a film's efficiency would be 7.0%.", "Spin–orbit coupling, which is left out, narrows the least direct gap by 0.22 eV, and may move the onsets by as much. The absorption at 589 nm could then be much stronger."]}, "run_times": {"this_property": ["HSE06 single point with band energies (8 atoms, 75 k-points, bands at 4 k-points): 19 s on 16 vCPUs (AMD EPYC).", "r²SCAN+rVV10 single point with independent-particle optics, 2 runs (8 atoms, 72 k-points): 17 s (1 k-point for the optics, 25 empty bands) and 1.8 min (48 empty bands) on 4 vCPUs (AMD EPYC).", "Together these used 13 vCPU-minutes."]}}